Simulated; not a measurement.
{"formula": "Ni5GeB", "space_group": "P4/mmm", "property": "electric field gradients and quadrupole couplings", "method": {"name": "r²SCAN", "program": "our DFT code", "known_error": "In our tests on 74 crystals, none a known magnet or with a U, 83 quadrupole couplings lay typically 10% from the measured ones, but small ones can be far off, and in four salts with nearly degenerate d orbitals Fe's Mössbauer splittings were mostly 1.6 to 3 times too large."}, "notes": ["The gradients are for atoms at rest. Vzz is the tensor's principal value of largest size. A coupling is the size of eQVzz/h, for the isotope's tabulated quadrupole moment Q (Stone, IAEA, INDC(NDS)-0833, 2021). A site's number counts its element's sites in the structure's order.", "The gradients are those of the magnetic state, whose order, uneven filling of the orbitals or slight distortion can give a site a gradient or an asymmetry that the structure's symmetry forbids. Where it makes a site's atoms differ, the largest is given. An NQR line leaves out the hyperfine field of that order, which would split it."], "caution": "Some of these results are doubtful; see the notes after them.", "values": {"sites": {"Ni1": {"Vzz_1e21_V_per_m2": -4.88, "asymmetry": 0.0, "isotope": "61Ni", "quadrupole_coupling_size_MHz": 19.1, "highest_NQR_line_MHz": 9.57}, "Ni2": {"Vzz_1e21_V_per_m2": 1.98, "asymmetry": 0.84, "isotope": "61Ni", "quadrupole_coupling_size_MHz": 7.74, "highest_NQR_line_MHz": 4.3}, "Ge": {"Vzz_1e21_V_per_m2": -0.14, "asymmetry": 0.0, "isotope": "73Ge", "quadrupole_coupling_size_MHz": 0.664, "highest_NQR_line_MHz": 0.111}, "B": {"Vzz_1e21_V_per_m2": 0.23, "asymmetry": 0.0, "Vzz_axis": "along c", "isotope": "11B", "quadrupole_coupling_size_MHz": 0.229, "highest_NQR_line_MHz": 0.114}}}, "structure": {"cell": {"a": 3.461, "c": 6.01}, "sites": [["Ni", "1a", 0, 0, 0], ["Ni", "4i", 0, 0.5, 0.3023], ["Ge", "1c", 0.5, 0.5, 0], ["B", "1b", 0, 0, 0.5]], "relaxed_in": "r²SCAN", "starting_structure": "a calculated one from the Alexandria database"}, "ground_state": {"method": "r²SCAN", "program": "our DFT code", "energy_above_hull_meV_per_atom": 41, "magnetic_order": "ferromagnetic", "kind_of_order_is_decided_in_this_method": false}, "notes_on_the_results": {"notes": ["By Löwdin's projections, B's p orbital along the axis of Vzz holds 0.98 electrons, and the two across it 1.00 each on average. These counts move charge from anions to cations, so they compare only between sites with like neighbours, and to about 0.03 electron. In our tests an imbalance of under 0.2 electron followed the gradient poorly.", "The gradient at Ni1 and Ni2 is less sure than the known error says. In our repeats of gradients over 0.3 × 10²¹ V/m² that passed our other checks, our DFT code's and VASP's sizes differed by over a quarter at 17 of 48 sites of Ni and 12 of 44 of Ir, against 4% of all others.", "At Ni1, Ni2 and Ge, a coarser mesh of k-points may change the gradient by up to a quarter, or by 0.04 × 10²¹ V/m² where it is small.", "Where the asymmetry is near 1, Vzz's sign and axis say little.", "The remaining notes are on the crystal's structure and ground state.", "The magnetic order is undecided, since the lowest states are too close to rank with confidence. DFT often gives a metal weak moments that the real one lacks, so this one's may not be real."]}, "run_times": {"this_property": ["Our DFT code, r²SCAN single point with electric field gradients, 2 runs (7 atoms, spin-polarised): 59 s (2,592 k-points) and 86 s (5,488 k-points) on 16 vCPUs (AMD EPYC).", "Our DFT code, r²SCAN single point (7 atoms, 1,210 k-points, spin-polarised): 99 s on 4 vCPUs (AMD EPYC).", "Together these used 45 vCPU-minutes."]}}